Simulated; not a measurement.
{"property": "energy of a planar fault", "host": "ZnTe", "host_structure": "zinc-blende", "fault": "twin lamella three spacings thick on (1 1 1)", "series": ["The twin lamella three spacings thick on (1 1 1) in zinc-blende crystals", "Planar faults in zinc-blende ZnTe"], "definition": "The energy is the excess over the perfect crystal, for each unit of the fault's area. The energy is the whole inclusion's, with both its faces.", "method": "r²SCAN, with plane waves and PAW, in a periodic cell of 30 atoms with no vacuum, and one fault in its 53 Å. The stacking defines the structure, so none was searched for. The atoms and the cell relaxed along the normal, keeping the threefold symmetry. The plane waves faded out smoothly about a cutoff of 360 eV, with Gaussian smearing of 0.01 eV, and energies are taken to zero width. It was relaxed on 6×6×1 k-points, and its energy is on 11×11×1. The DFT code's search for lower electronic states ran on each final structure, and included magnetic ones. HSE06, PBEsol and LDA repeated it as single points on r²SCAN's structures, at 300, 300 and 300 eV. The structures were scaled by 0.992 for PBEsol and 0.981 for LDA, which brings the pure host to that functional's own volume. HSE06 took the coarser mesh, and its energies add r²SCAN's change from that to the finer one. TASK gave band edges alone. There is no spin–orbit coupling, and no vibration or temperature. Neighbours are listed out to 3.23 Å, or to 1.22 times the nearest one's distance if that is more.", "known_errors": "Against measured intrinsic, I2 and single Shockley faults in 20 semiconductors, the median error was 10% (6 mJ/m²) in r²SCAN, 11% in HSE06, 18% in PBEsol and 29% in LDA. r²SCAN missed by a factor of 1.7 to 4.6 in ZnO, where it was low, and in GaN, InN, BeO, ZnS and ZnSe, where it was high. Other stackings' energies weren't checked. Cells half as long again moved 14 faults' energies by 1.2 mJ/m² (0.5%) on average, and at most by 9 (2.5%).", "fault_energy_mJ_per_m2": {"r2SCAN": 22.0, "HSE06": 17.2, "PBEsol": 20.8, "LDA": 22.8}, "agreement": "The methods agree on the sign. They span 5.6, or 27% of their mean size.", "band_edges": {"about": "These are one-electron levels of the repeated cell, with no exciton. Each shift is from the perfect crystal's edge, aligned by the atoms' potentials midway between faults, and a narrowing over the gap means that the bands overlap. r²SCAN looked for the edges at the crystal's valleys and along lines of the plane's zone, and the other functionals took its best k-points, which are in the cell's first two reciprocal vectors. A share is a level's within 8 Å of a fault's middle, where 33% of the atoms lie. A level that the fault binds weakly or repels depends on the faults' spacing, and on the field that their steps of potential leave between them. A shift away from the gap comes from the repetition, and a lone fault has none. Against 12 measured falls of an exciton's energy at stacking faults, HSE06's narrowing had a median error of 23% (0.03 eV). It was within 15% for six of seven faults in 4H-SiC and 78% too large for the (4,1) fault, and 31 to 52% too small in GaN, ZnO and GaAs. Other boundaries' levels weren't checked. Cells half as long again moved five narrowings by 0.02 eV (14%) on average, and more than doubled 3C-SiC's, which is polar.", "HSE06": {"perfect_gap_eV": 2.238, "narrowing_eV": -0.001, "last_filled_level": {"shift_eV": 0.006, "share_near_a_fault": 0.47, "k_in_the_plane": [0.0, 0.0]}, "first_empty_level": {"shift_eV": 0.008, "share_near_a_fault": 0.3, "k_in_the_plane": [0.0, 0.0]}}, "r2SCAN": {"perfect_gap_eV": 1.797, "narrowing_eV": -0.001, "last_filled_level": {"shift_eV": 0.008, "share_near_a_fault": 0.45, "k_in_the_plane": [0.0, 0.0]}, "first_empty_level": {"shift_eV": 0.008, "share_near_a_fault": 0.3, "k_in_the_plane": [0.0, 0.0]}}, "TASK": {"perfect_gap_eV": 2.664, "narrowing_eV": -0.002, "last_filled_level": {"shift_eV": 0.006, "share_near_a_fault": 0.44, "k_in_the_plane": [0.0, 0.0]}, "first_empty_level": {"shift_eV": 0.009, "share_near_a_fault": 0.29, "k_in_the_plane": [0.0, 0.0]}}, "agreement_on_the_narrowing": "Every method is within 0.01 of zero."}, "rise_in_an_electron's_potential_energy_across_the_fault_towards_the_cation_face_eV": {"r2SCAN": -0.018, "HSE06": -0.013, "PBEsol": -0.021, "LDA": -0.028}, "at_the_fault_r2SCAN": {"energy_for_each_cell_of_the_plane_meV": 22.2, "area_of_that_cell_ang2": 16.19, "on_the_coarser_mesh_mJ_per_m2": 21.8, "expansion_along_the_normal_ang": 0.035, "before_relaxing_mJ_per_m2": 22.7, "layers_by_cubic_or_hexagonal_stacking": "cccccchcchccccc", "nearest_inequivalent_atoms": [{"element": "Te", "height_ang": -3.98, "stacking": "hexagonal", "neighbours_ang": "3 Zn at 2.649, 1 Zn at 2.657", "bader_charge_e": -0.61}, {"element": "Zn", "height_ang": -3.09, "stacking": "cubic", "neighbours_ang": "4 Te at 2.648", "bader_charge_e": 0.61}, {"element": "Te", "height_ang": -0.44, "stacking": "cubic", "neighbours_ang": "4 Zn at 2.647", "bader_charge_e": -0.61}, {"element": "Zn", "height_ang": 0.44, "stacking": "cubic", "neighbours_ang": "4 Te at 2.648", "bader_charge_e": 0.61}, {"element": "Te", "height_ang": 3.09, "stacking": "cubic", "neighbours_ang": "4 Zn at 2.648", "bader_charge_e": -0.61}, {"element": "Zn", "height_ang": 3.98, "stacking": "hexagonal", "neighbours_ang": "3 Te at 2.649, 1 Te at 2.657", "bader_charge_e": 0.61}]}, "perfect_crystal_r2SCAN": {"space_group": "F-43m (216)", "unstrained_cell_to_which_the_indices_refer": {"a_ang": 6.114, "b_ang": 6.114, "c_ang": 6.114, "alpha": 90.0, "beta": 90.0, "gamma": 90.0}, "bulk_modulus_at_fixed_shape_and_sites_GPa": 50, "unstrained_gap_eV": 1.8, "atoms": [{"element": "Te", "neighbours_ang": "4 Zn at 2.648", "bader_charge_e": -0.61}, {"element": "Zn", "neighbours_ang": "4 Te at 2.648", "bader_charge_e": 0.61}]}, "structure_r2SCAN": {"space_group": "P3m1 (156)", "cell_ang": [[4.323, 0.0, 0.0], [2.162, 3.744, 0.0], [0.0, 0.0, 52.986]], "atoms_ang": ["Zn 0.000 0.000 -0.016", "Te 0.000 0.000 2.631", "Zn 4.323 2.496 3.514", "Te 4.323 2.496 6.161", "Zn 2.162 1.248 7.044", "Te 2.162 1.248 9.691", "Zn 0.000 0.000 10.575", "Te 0.000 0.000 13.222", "Zn 4.323 2.496 14.105", "Te 4.323 2.496 16.752", "Zn 2.162 1.248 17.635", "Te 2.162 1.248 20.281", "Zn 0.000 0.000 21.169", "Te 0.000 0.000 23.826", "Zn 2.162 1.248 24.714", "Te 2.162 1.248 27.359", "Zn 4.323 2.496 28.242", "Te 4.323 2.496 30.888", "Zn 0.000 0.000 31.776", "Te 0.000 0.000 34.433", "Zn 4.323 2.496 35.321", "Te 4.323 2.496 37.966", "Zn 2.162 1.248 38.849", "Te 2.162 1.248 41.496", "Zn 0.000 0.000 42.379", "Te 0.000 0.000 45.026", "Zn 4.323 2.496 45.909", "Te 4.323 2.496 48.556", "Zn 2.162 1.248 49.440", "Te 2.162 1.248 52.087"]}, "run_times": ["r²SCAN relaxation of the perfect crystal, in the DFT code (2 atoms): 9 s on 8 vCPUs (AMD EPYC).", "r²SCAN relaxation of a fault, with single points of it and of the perfect crystal, in the DFT code (30 atoms): 157 s on 16 vCPUs (Intel Xeon 6975P-C).", "HSE06 single points on r²SCAN's structures, in the DFT code (30 atoms): 749 s on 16 vCPUs (AMD EPYC).", "PBEsol search for the perfect crystal's volume, in the DFT code (2 atoms): 5 s on 8 vCPUs (AMD EPYC).", "PBEsol single points on r²SCAN's structures, in the DFT code (30 atoms): 230 s on 16 vCPUs (Intel Xeon).", "LDA search for the perfect crystal's volume, in the DFT code (2 atoms): 3 s on 8 vCPUs (AMD EPYC).", "LDA single points on r²SCAN's structures, in the DFT code (30 atoms): 105 s on 16 vCPUs (Intel Xeon).", "TASK single points on r²SCAN's structures, in the DFT code (30 atoms): 98 s on 16 vCPUs (AMD EPYC)."]}